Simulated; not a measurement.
{"formula": "NaGe", "space_group": "C2/c", "property": "electric field gradients and quadrupole couplings", "method": {"name": "r²SCAN", "program": "dft", "known_error": "In our tests on 74 crystals, 83 quadrupole couplings of various elements lay typically 10% from the measured ones, and within 25% four times in five, though small ones can be far off."}, "notes": ["The gradients are for atoms at rest. Vzz is the tensor's principal value of largest size. A coupling is the size of eQVzz/h, for the isotope's tabulated quadrupole moment Q (Stone, IAEA, INDC(NDS)-0833, 2021). A site's number counts its element's sites in the structure's order."], "caution": "Some of these results are doubtful; see the notes after them.", "structure": {"cell": {"a": 12.182, "b": 6.546, "c": 11.185, "beta": 117.87}, "sites": [["Na", "8f", 0.1335, 0.0869, 0.4486], ["Na", "8f", 0.1435, 0.3351, 0.1416], ["Ge", "8f", 0.0682, 0.1951, 0.6866], ["Ge", "8f", 0.1003, 0.4623, 0.8623]], "relaxed_in": "r²SCAN", "starting_structure": "a guess, made by putting other elements into another crystal's structure, and relaxing or resizing it with learned potentials"}, "values": {"sites": {"Na1": {"Vzz_1e21_V_per_m2": 0.57, "asymmetry": 0.99, "isotope": "23Na", "quadrupole_coupling_size_MHz": 1.43, "highest_NQR_line_MHz": 0.824}, "Na2": {"Vzz_1e21_V_per_m2": 0.87, "asymmetry": 0.27, "Vzz_axis": "at 68° to its shortest bond (to Ge)", "isotope": "23Na", "quadrupole_coupling_size_MHz": 2.2, "highest_NQR_line_MHz": 1.11}, "Ge1": {"Vzz_1e21_V_per_m2": 3.89, "asymmetry": 0.87, "isotope": "73Ge", "quadrupole_coupling_size_MHz": 18.4, "highest_NQR_line_MHz": 2.88}, "Ge2": {"Vzz_1e21_V_per_m2": 1.32, "asymmetry": 0.62, "isotope": "73Ge", "quadrupole_coupling_size_MHz": 6.25, "highest_NQR_line_MHz": 1.01}}}, "ground_state": {"method": "r²SCAN", "program": "dft", "energy_above_hull_meV_per_atom": 0, "magnetic_order": "none"}, "notes_on_the_results": {"notes": ["Where the asymmetry is near 1, Vzz's sign and axis say little.", "The remaining notes are on the crystal's structure and ground state.", "At its size, the gap in r²SCAN is typically 20 to 40% too narrow, by our tests, and can be under half the real one."]}, "run_times": {"this_property": ["r²SCAN single point with electric field gradients (16 atoms, 108 k-points): 12 s on 16 vCPUs (Intel Xeon)."]}}